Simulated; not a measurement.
{"formula": "LiAgBaF6", "space_group": "P312", "property": "Bader charges", "method": {"name": "r²SCAN, with Bader's analysis of the density", "program": "our DFT code", "known_error": "In our tests on over 100 crystals, our DFT code's and VASP's mean charges of an element differed by 0.01 e in the median, and by about 0.3 e at most, in perchlorates, where our DFT code's match a calculation with all the electrons."}, "notes": ["A Bader charge is not an oxidation state: in a salt it's usually smaller, and in an alloy it also counts how the atoms share the space.", "Our own script averages the atoms' charges, and gives any maximum of the density on a bond between two like atoms of a non-metal or metalloid to those atoms.", "The remaining notes are on the crystal's structure and ground state.", "r²SCAN can choose the wrong magnetic order, or give one to a crystal that really has none."], "caution": "The crystal's structure or ground state is in some doubt; see the notes after the results.", "values": {"mean_charges_e": {"Li": 0.92, "Ag": 1.58, "Ba": 1.77, "F": -0.71}, "mean_basin_volumes_Å3": {"Li": 3.0, "Ag": 12.6, "Ba": 26.2, "F": 16.3}}, "structure": {"cell": {"a": 5.381, "c": 5.642}, "sites": [["Li", "1a", 0, 0, 0], ["Ag", "1c", "1/3", "2/3", 0], ["Ba", "1f", "2/3", "1/3", 0.5], ["F", "6l", 0.037, 0.3285, 0.206]], "relaxed_in": "r²SCAN", "starting_structure": "a calculated one from the Alexandria database"}, "ground_state": {"method": "r²SCAN", "program": "our DFT code", "energy_above_hull_meV_per_atom": 50, "magnetic_order": "antiferromagnetic"}, "notes_on_the_results": {"notes": ["The remaining notes are on the crystal's structure and ground state.", "Without a U, the gap in r²SCAN of a compound with moments on an open d shell can be several times too narrow."]}, "run_times": {"this_property": ["Our DFT code, r²SCAN single point with Bader charges (18 atoms, 162 k-points, spin-polarised): 42 s on 16 vCPUs (Intel Xeon)."]}}